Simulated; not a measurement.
{"formula": "TiCl4", "space_group": "P2_1/c", "property": "relaxed structure and ground state", "method": {"name": "r²SCAN+D3", "program": "dft", "in_general": "The crystal is relaxed with density functional theory in a plane-wave PAW code, using r²SCAN+D3, with spin. That is r²SCAN, a meta-GGA functional, with the D3(BJ) correction for dispersion forces. DFT starts from a learned potential's guess (PET-MAD or PET-OMat) where that lies near the starting structure, and from the starting structure too where the guess goes far. A few collinear magnetic orders are tried wherever a moment survives, and the relaxation keeps the starting symmetry unless such an order lowers it. All this is at 0 K, for perfectly ordered crystals, without zero-point energy, spin–orbit coupling or a Hubbard U. D3 adds an attraction between pairs of atoms, whose strength goes by their elements and their numbers of neighbours. It is used with Becke–Johnson damping and without its three-body term. D4 has one, but its pair terms differ too, since they depend on charges and have other fitted numbers. In the binding between layers, chains or molecules, that difference outweighed the triples in about half of 38 crystals that we compared. For some elements the pairs' strength can change abruptly with the number of neighbours, which put steps of up to 75 meV per atom in the energies of their measured crystals as we scaled the cells. Such steps turned up with Cr, Mn, Fe, Co, Ni, Ge, Mo, Tc, Ru, Pd, In, Sn, W, Re, Tl and Pb, though seldom with some of them."}, "values": {"volume_Å3_per_atom": 29.29, "density_g_per_cm3": 2.15, "formation_energy_eV_per_atom": -1.864, "band_gap_eV": 3.65, "least_direct_gap_eV": 3.68, "magnetic_order": "none"}, "structure": {"cell": {"a": 9.63, "b": 6.447, "c": 9.649, "beta": 102.05}, "sites": [["Ti", "4e", 0.2497, 0.0779, 0.3687], ["Cl", "4e", 0.0685, 0.0761, 0.1916], ["Cl", "4e", 0.1922, 0.5802, 0.0474], ["Cl", "4e", 0.3106, 0.1039, 0.9259], ["Cl", "4e", 0.4254, 0.5829, 0.8059]], "relaxed_in": "r²SCAN+D3", "starting_structure": "a measured one from the Crystallography Open Database", "before_relaxation": {"space_group": "P2_1/c", "cell": {"a": 9.67, "b": 6.474, "c": 9.682, "beta": 102.17}, "sites": [["Ti", "4e", 0.2491, 0.0767, 0.3667], ["Cl", "4e", 0.0686, 0.0749, 0.1911], ["Cl", "4e", 0.1932, 0.5797, 0.0447], ["Cl", "4e", 0.3102, 0.1077, 0.9235], ["Cl", "4e", 0.4228, 0.5833, 0.8043]]}}, "measured": ["Measured at 150 K: a = 9.670 Å, b = 6.474 Å, c = 9.682 Å and β = 102.17° (Dawson et al., Acta Crystallographica E, 2002; COD 2201249). The relaxed volume is 1.1% smaller. In the measured cell, the relaxed fractional coordinates put every atom within 0.04 Å of its measured place."], "notes_on_the_results": {"notes": ["Relaxed TiCl₄: space group P2_1/c, 20 atoms in the primitive cell, 29.29 Å³ per atom, 2.15 g/cm³", "Neighbours: Ti has 4 Cl (3 at 2.17 and 1 at 2.18 Å) [TiCl₄ tetrahedron]. Cl1 has 1 Ti at 2.17 Å. Cl2 has 1 Ti at 2.17 Å. Cl3 has 1 Ti at 2.17 Å. Cl4 has 1 Ti at 2.18 Å.", "The strongest bonds, judged by their lengths, form separate TiCl₄ groups, and the shortest contact between those is Cl–Cl at 3.69 Å.", "Formation energy: −1.864 eV per atom, from ω-Ti (space group P6/mmm; r²SCAN+D3 puts this form 22 meV per atom lower than hcp Ti) and Cl₂ molecules.", "Magnetism: no moments survive from a start with parallel spins.", "Band gap (r²SCAN+D3): 3.65 eV, indirect, from the zone-boundary point k = (0.5, 0, 0) to the zone-boundary point k = (0, 0.5, 0.5). The least direct gap is 3.68 eV, at a point near k = (0, 0.43, 0). Here k is in the reciprocal axes of the conventional cell."]}, "run_times": {"this_calculation": ["r²SCAN+D3 single point (20 atoms, 18 k-points, spin-polarised): 16 s on 4 vCPUs (AMD EPYC).", "r²SCAN+D3 relaxation, 2 runs (20 atoms): 8 s (18 k-points, 7 steps) and 12 s (72 k-points, 2 steps) on 16 vCPUs (AMD EPYC).", "r²SCAN+D3 single point with band energies, 2 runs (20 atoms, 18 k-points): 10 s (bands at 68 k-points) and 18 s (bands at 62 k-points) on 16 vCPUs (AMD EPYC).", "r²SCAN+D3 single point with band energies, 2 runs (20 atoms, 18 k-points): 8 s (bands at 5 k-points) and 9 s (bands at 10 k-points) on 4 vCPUs (AMD EPYC).", "s-dftd3, D3 dispersion energies at several volumes (20 atoms): 1 s on 4 vCPUs (AMD EPYC).", "Together these used 15 vCPU-minutes."]}}